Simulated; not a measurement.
{"material": "amorphous BTaO₄ on monolayer WS₂", "family": "amorphous insulators on monolayer channels", "design": {"channel": "WS2", "host": "Ta", "guest": "B", "share": 0.5, "nitrogen": 0}, "what": "one periodic stack of amorphous BTaO₄ and monolayer WS₂, with two interfaces", "formula": "Ta20W12B20H8O84S24", "method": "A stack is periodic, with one perfect trigonal prismatic sheet of 12 formula units between the two faces of a film of the insulator. The film was melted and quenched alone by the learned potential PET-MAD, with every mass set to 25 u, and four hydrogens on each face, which extra anions balance (two H₂O in an oxide). Restraints kept it within 21 Å, the anions apart, and each hydrogen on an anion near its face. That potential, with D3's dispersion, laid the sheet on the film and set the stack's height. Then r²SCAN+rVV10 relaxed its atoms for up to about eight steps at Γ, and r²SCAN at one other k-point lined up the sheet and the film's middle by the potentials at their atoms. The insulator's edges are medians over 6 cells of the glass alone, which PET-MAD quenched and r²SCAN relaxed. They are from PBE0 with 1/ε∞ of exact exchange, in one snapshot of PET-MAD's zero-point and 300 K vibrations. The sheet is cut from the 2H crystal, as r²SCAN+rVV10 relaxes that. Its edges are the free sheet's in HSE06, each moved as spin–orbit coupling moves r²SCAN's. The code is our DFT code, but for the crystal, the spin–orbit shifts and the glass's ε∞, which are VASP's.", "check_against_measurements": {"summary": "This method failed its check, against 20 barriers for holes by photoemission on MoS₂ and WS₂ of one or more layers. A change of insulator was 1.31 eV off (root mean square), where 0.5 was allowed and predicting no change gives 1.28. The values were 1.0 eV off, and the worst, one each of TiO₂ and ZnO, 2.5 eV. Three changes of channel on silica were 0.95 eV off, against 0.57. Six conduction edges by internal photoemission were from 0.4 eV too low to 1.4 eV too high. These figures are from before hydrogen was tethered to the anions in the melt. The channel's gap, which the barrier for electrons subtracts, is unchecked, as are the density, the permittivity and the bonds.", "properties": {}}, "caveats": ["The barriers rest on the dipoles of the film's faces, which the potential and the assumed amount of hydrogen set, and the standard errors leave that out. The potential feels no long-range field, and nothing keeps a film unpolarised. So a stack's barriers are for the film's middle, between faces whose own can differ by 2 eV. An insulator that is grown on a sheet may meet it quite differently, and its screening of the sheet's gap isn't included.", "A stack has a gap if r²SCAN gives it over 0.3 eV at its one k-point. The others are averaged in, and the mean is unsound if they are the majority.", "By our own rule, a cell is partly crystallised if its cations' strongest Bragg peak is over half a perfect crystal's. Glassy ones have 0.15 to 0.4 of it, and some lie between.", "The hybrid's gaps of these glasses can miss those of real films by about 2 eV either way. Silica's is 9.9 eV against a measured 8.9 (Afanas'ev and Stesmans, 2000).", "The quick quench leaves defects in some films, such as molecules of water, or silicon with under four anions."], "this_stack": {"electron_barrier_ev": 1.456, "hole_barrier_ev": 2.975, "r2scan_gap_at_one_k_point_ev": 2.511}, "mean_of_all_stacks": {"electron_barrier_ev": 1.041, "hole_barrier_ev": 3.39, "percent_with_a_gap": 100.0}, "partly_crystallised": false, "strongest_bragg_peak_of_the_cations": 0.211, "closest_pair_across_without_hydrogen": {"atoms": "S–O", "angstrom": 3.32}, "hydrogens_on_no_anion": 0, "oxygens_with_two_or_more_hydrogens": 1, "quench_ps": 14.7, "structure_from_learned_potential": {"lattice_angstrom": [[10.97, 0.0, 0.0], [-5.485, 9.5, 0.0], [0.0, 0.0, 27.582]], "sites_fractional": [["W", 0.1608, 0.6652, 0.0569], ["S", 0.8273, 0.332, 0.0008], ["S", 0.8273, 0.3324, 0.1139], ["W", 0.3272, 0.9987, 0.0567], ["S", 0.994, 0.665, 0.0003], ["S", 0.9949, 0.6668, 0.1135], ["W", 0.1602, 0.1655, 0.0564], ["S", 0.8262, 0.8313, 0.0008], ["S", 0.828, 0.8325, 0.1135], ["W", 0.3271, 0.4988, 0.057], ["S", 0.9931, 0.1653, 0.0005], ["S", 0.9942, 0.1651, 0.1135], ["W", 0.4934, 0.8317, 0.057], ["S", 0.1603, 0.4981, 0.0004], ["S", 0.1608, 0.4992, 0.1138], ["W", 0.4941, 0.3323, 0.057], ["S", 0.1606, 0.9986, 0.0], ["S", 0.1593, 0.9989, 0.1124], ["W", 0.6599, 0.6649, 0.0573], ["S", 0.3274, 0.3322, 0.0003], ["S", 0.3263, 0.3312, 0.1134], ["W", 0.8269, 0.9987, 0.0571], ["S", 0.494, 0.6653, 0.0004], ["S", 0.4936, 0.6656, 0.1138], ["W", 0.6604, 0.1655, 0.0573], ["S", 0.3273, 0.8322, 0.0002], ["S", 0.327, 0.8328, 0.1134], ["W", 0.8276, 0.4989, 0.0573], ["S", 0.4941, 0.1656, 0.0004], ["S", 0.4931, 0.1655, 0.1134], ["W", 0.9937, 0.8315, 0.0565], ["S", 0.6611, 0.499, 0.0006], ["S", 0.6607, 0.4989, 0.1139], ["W", 0.9939, 0.3323, 0.0573], ["S", 0.6607, 0.999, 0.0006], ["S", 0.6603, 0.9986, 0.1136], ["Ta", 0.5146, 0.8561, 0.6228], ["Ta", 0.2951, 0.6059, 0.4057], ["O", 0.7018, 0.9067, 0.6428], ["B", 0.6305, 0.5861, 0.6449], ["O", 0.6448, 0.9376, 0.7584], ["O", 0.6502, 0.5542, 0.3079], ["O", 0.8978, 0.3561, 0.2369], ["Ta", 0.9418, 0.7204, 0.6902], ["O", 0.18, 0.6046, 0.7691], ["B", 0.4511, 0.0666, 0.4744], ["O", 0.3691, 0.4491, 0.5376], ["B", 0.1373, 0.6493, 0.4868], ["O", 0.4848, 0.984, 0.5865], ["B", 0.2551, 0.3358, 0.5581], ["O", 0.8341, 0.8946, 0.8333], ["B", 0.4989, 0.466, 0.5232], ["O", 0.8637, 0.0466, 0.5646], ["O", 0.6045, 0.2313, 0.5924], ["O", 0.6309, 0.2219, 0.6897], ["O", 0.8416, 0.5202, 0.6896], ["O", 0.0923, 0.1275, 0.322], ["O", 0.2974, 0.9345, 0.2872], ["O", 0.9379, 0.3061, 0.3312], ["B", 0.5633, 0.0305, 0.3995], ["B", 0.7935, 0.6258, 0.3017], ["O", 0.5659, 0.4445, 0.7712], ["O", 0.3823, 0.1374, 0.3605], ["O", 0.6022, 0.6775, 0.7728], ["O", 0.9634, 0.3942, 0.7771], ["O", 0.1433, 0.9206, 0.3734], ["O", 0.689, 0.6565, 0.4027], ["B", 0.1576, 0.7156, 0.7658], ["O", 0.9797, 0.1285, 0.6416], ["O", 0.16, 0.4274, 0.8231], ["O", 0.3316, 0.0307, 0.5], ["Ta", 0.7688, 0.5283, 0.4112], ["O", 0.9848, 0.2415, 0.4085], ["O", 0.4484, 0.012, 0.4292], ["Ta", 0.5853, 0.7632, 0.4958], ["B", 0.0249, 0.3332, 0.3704], ["O", 0.5178, 0.9895, 0.3538], ["O", 0.0277, 0.7086, 0.6263], ["O", 0.7735, 0.4442, 0.4703], ["O", 0.444, 0.7393, 0.4556], ["B", 0.9626, 0.9468, 0.8568], ["Ta", 0.8632, 0.9205, 0.6148], ["O", 0.8009, 0.4902, 0.5766], ["B", 0.2832, 0.4148, 0.7108], ["O", 0.6936, 0.0795, 0.4154], ["Ta", 0.3173, 0.9308, 0.3544], ["O", 0.8915, 0.1963, 0.8304], ["O", 0.2637, 0.2211, 0.5716], ["O", 0.5548, 0.8036, 0.558], ["O", 0.2227, 0.792, 0.48], ["O", 0.1313, 0.3392, 0.5643], ["O", 0.7646, 0.6994, 0.6494], ["Ta", 0.9408, 0.2374, 0.5841], ["O", 0.6565, 0.2791, 0.3035], ["O", 0.0355, 0.6021, 0.5223], ["O", 0.8641, 0.7978, 0.5656], ["O", 0.9882, 0.9902, 0.4365], ["O", 0.0786, 0.9638, 0.8335], ["O", 0.1628, 0.2989, 0.7262], ["O", 0.4517, 0.6798, 0.3532], ["O", 0.3886, 0.4937, 0.4168], ["O", 0.2453, 0.1805, 0.6563], ["Ta", 0.5176, 0.5581, 0.3642], ["Ta", 0.7299, 0.3696, 0.6468], ["O", 0.3578, 0.1425, 0.844], ["O", 0.5254, 0.6224, 0.6398], ["O", 0.9311, 0.7112, 0.4263], ["B", 0.1002, 0.4747, 0.7898], ["O", 0.1511, 0.4542, 0.3704], ["Ta", 0.9557, 0.8583, 0.3844], ["Ta", 0.9641, 0.6919, 0.5646], ["Ta", 0.0859, 0.1165, 0.6986], ["O", 0.1821, 0.0504, 0.7426], ["Ta", 0.854, 0.0474, 0.4195], ["B", 0.2213, 0.8964, 0.5064], ["O", 0.0971, 0.7385, 0.7259], ["O", 0.8613, 0.4836, 0.365], ["O", 0.3491, 0.6772, 0.631], ["O", 0.1199, 0.8661, 0.5399], ["Ta", 0.8463, 0.394, 0.2989], ["Ta", 0.4862, 0.2883, 0.3225], ["O", 0.5771, 0.1606, 0.4942], ["O", 0.973, 0.9821, 0.9045], ["O", 0.5395, 0.3702, 0.528], ["O", 0.8271, 0.9414, 0.3656], ["B", 0.3294, 0.0389, 0.2531], ["O", 0.7437, 0.9188, 0.4737], ["Ta", 0.6964, 0.3325, 0.5259], ["O", 0.5943, 0.5959, 0.5042], ["O", 0.5843, 0.3949, 0.3857], ["O", 0.2859, 0.4556, 0.6639], ["B", 0.2913, 0.1691, 0.6123], ["O", 0.3572, 0.0919, 0.6088], ["O", 0.8426, 0.2781, 0.537], ["Ta", 0.7686, 0.8659, 0.7696], ["O", 0.7326, 0.205, 0.7751], ["Ta", 0.585, 0.0675, 0.7362], ["O", 0.1614, 0.5631, 0.4588], ["O", 0.9988, 0.9172, 0.6612], ["O", 0.9159, 0.0267, 0.7373], ["O", 0.8741, 0.3168, 0.6317], ["O", 0.8806, 0.7476, 0.3257], ["O", 0.2919, 0.994, 0.2066], ["O", 0.7724, 0.4916, 0.8251], ["O", 0.8551, 0.5629, 0.275], ["B", 0.5211, 0.5413, 0.7614], ["Ta", 0.244, 0.002, 0.7976], ["B", 0.4795, 0.1037, 0.5957], ["O", 0.3966, 0.1784, 0.2644], ["O", 0.4275, 0.0421, 0.7679], ["O", 0.4997, 0.938, 0.6813], ["B", 0.8634, 0.2656, 0.7951], ["O", 0.2611, 0.7481, 0.3762], ["B", 0.6746, 0.4699, 0.7987], ["O", 0.3902, 0.3898, 0.325], ["O", 0.2016, 0.8112, 0.8028], ["O", 0.8576, 0.7651, 0.7417], ["O", 0.6016, 0.4513, 0.6453], ["B", 0.3851, 0.5795, 0.6446], ["O", 0.3919, 0.4908, 0.7415], ["H", 0.0306, 0.1494, 0.304], ["H", 0.1817, 0.2145, 0.3229], ["H", 0.8908, 0.387, 0.205], ["H", 0.3208, 0.0736, 0.1855], ["H", 0.2579, 0.4943, 0.8279], ["H", 0.885, 0.9652, 0.9179], ["H", 0.315, 0.1623, 0.871], ["H", 0.9891, 0.2505, 0.8401]]}, "structure_after_r2scan": {"lattice_angstrom": [[10.97, 0.0, 0.0], [-5.485, 9.5, 0.0], [0.0, 0.0, 27.582]], "sites_fractional": [["W", 0.1598, 0.6865, 0.0466], ["S", 0.8263, 0.3531, 0.9898], ["S", 0.8266, 0.3531, 0.1035], ["W", 0.3265, 0.0195, 0.0466], ["S", 0.9929, 0.6863, 0.9897], ["S", 0.9932, 0.6864, 0.1036], ["W", 0.1597, 0.1864, 0.0463], ["S", 0.8258, 0.8522, 0.99], ["S", 0.8265, 0.853, 0.1036], ["W", 0.3263, 0.5196, 0.0467], ["S", 0.9928, 0.1866, 0.9896], ["S", 0.9933, 0.1864, 0.1034], ["W", 0.493, 0.853, 0.0466], ["S", 0.1598, 0.5197, 0.9897], ["S", 0.1596, 0.5198, 0.1035], ["W", 0.4931, 0.353, 0.0467], ["S", 0.1599, 0.0193, 0.9895], ["S", 0.1597, 0.0201, 0.1032], ["W", 0.6595, 0.6861, 0.0469], ["S", 0.3267, 0.3532, 0.9896], ["S", 0.3261, 0.3527, 0.1034], ["W", 0.8263, 0.0195, 0.0466], ["S", 0.4931, 0.6862, 0.9898], ["S", 0.4927, 0.6863, 0.1036], ["W", 0.6598, 0.1862, 0.0467], ["S", 0.3264, 0.853, 0.9896], ["S", 0.3266, 0.8529, 0.1035], ["W", 0.8264, 0.5198, 0.0467], ["S", 0.4933, 0.1864, 0.9898], ["S", 0.4932, 0.1863, 0.1036], ["W", 0.993, 0.8528, 0.0466], ["S", 0.6597, 0.5198, 0.9898], ["S", 0.6597, 0.5194, 0.1037], ["W", 0.993, 0.3531, 0.0466], ["S", 0.6598, 0.0197, 0.9897], ["S", 0.6597, 0.0195, 0.1035], ["Ta", 0.5162, 0.85, 0.6148], ["Ta", 0.2948, 0.5942, 0.4066], ["O", 0.6951, 0.8828, 0.6394], ["B", 0.6334, 0.5666, 0.6454], ["O", 0.6169, 0.9107, 0.7542], ["O", 0.7009, 0.6493, 0.3235], ["O", 0.9386, 0.4185, 0.2439], ["Ta", 0.9418, 0.7151, 0.6898], ["O", 0.1027, 0.5467, 0.7591], ["B", 0.46, 0.0655, 0.4786], ["O", 0.3746, 0.4378, 0.5419], ["B", 0.1502, 0.6445, 0.4909], ["O", 0.4704, 0.9721, 0.5808], ["B", 0.2601, 0.3259, 0.5623], ["O", 0.8068, 0.8727, 0.8274], ["B", 0.5077, 0.4554, 0.533], ["O", 0.8635, 0.0419, 0.5641], ["O", 0.619, 0.2163, 0.5961], ["O", 0.641, 0.2191, 0.6969], ["O", 0.8547, 0.5164, 0.6908], ["O", 0.1096, 0.0858, 0.3368], ["O", 0.2917, 0.9269, 0.2962], ["O", 0.9175, 0.3146, 0.3366], ["B", 0.5795, 0.0372, 0.4046], ["B", 0.8369, 0.6879, 0.3114], ["O", 0.6116, 0.4572, 0.7776], ["O", 0.3933, 0.1436, 0.363], ["O", 0.5799, 0.6536, 0.7598], ["O", 0.9125, 0.3216, 0.775], ["O", 0.1857, 0.931, 0.3994], ["O", 0.6476, 0.6375, 0.4227], ["B", 0.1257, 0.6773, 0.7683], ["O", 0.9781, 0.118, 0.6411], ["O", 0.1032, 0.4183, 0.8297], ["O", 0.3388, 0.0277, 0.503], ["Ta", 0.7641, 0.5432, 0.417], ["O", 0.9903, 0.2501, 0.409], ["O", 0.4604, 0.0124, 0.4331], ["Ta", 0.5985, 0.7418, 0.4913], ["B", 0.0152, 0.342, 0.3719], ["O", 0.5367, 0.998, 0.3583], ["O", 0.0391, 0.7066, 0.6285], ["O", 0.7681, 0.4492, 0.4739], ["O", 0.4506, 0.7194, 0.4552], ["B", 0.9403, 0.9255, 0.8484], ["Ta", 0.8649, 0.9151, 0.6131], ["O", 0.8103, 0.4838, 0.5803], ["B", 0.2879, 0.3983, 0.7218], ["O", 0.7073, 0.0893, 0.4227], ["Ta", 0.3352, 0.9325, 0.3622], ["O", 0.8391, 0.1866, 0.8491], ["O", 0.2647, 0.2102, 0.5771], ["O", 0.5598, 0.7965, 0.5521], ["O", 0.2455, 0.7866, 0.4879], ["O", 0.1388, 0.3342, 0.568], ["O", 0.7671, 0.6814, 0.6475], ["Ta", 0.9477, 0.2323, 0.586], ["O", 0.6693, 0.3093, 0.2982], ["O", 0.0401, 0.5977, 0.5234], ["O", 0.8747, 0.7946, 0.5651], ["O", 0.0224, 0.0291, 0.444], ["O", 0.0346, 0.8925, 0.8301], ["O", 0.1545, 0.287, 0.7299], ["O", 0.4539, 0.681, 0.3549], ["O", 0.3699, 0.4699, 0.4089], ["O", 0.245, 0.1756, 0.6618], ["Ta", 0.5263, 0.5643, 0.3628], ["Ta", 0.7375, 0.357, 0.6512], ["O", 0.3167, 0.0705, 0.8432], ["O", 0.5232, 0.5925, 0.6392], ["O", 0.9148, 0.7334, 0.4297], ["B", 0.0402, 0.4297, 0.7884], ["O", 0.1407, 0.4627, 0.3681], ["Ta", 0.0057, 0.9011, 0.3931], ["Ta", 0.9718, 0.687, 0.5671], ["Ta", 0.0795, 0.1058, 0.702], ["O", 0.152, 0.0269, 0.7469], ["Ta", 0.8675, 0.0579, 0.4271], ["B", 0.2359, 0.8911, 0.5116], ["O", 0.0956, 0.7511, 0.7331], ["O", 0.8701, 0.5141, 0.3704], ["O", 0.3635, 0.6727, 0.6319], ["O", 0.1315, 0.8607, 0.5438], ["Ta", 0.8599, 0.4317, 0.3035], ["Ta", 0.4904, 0.2822, 0.32], ["O", 0.5862, 0.1599, 0.4977], ["O", 0.9754, 0.014, 0.8869], ["O", 0.5416, 0.3543, 0.5379], ["O", 0.8467, 0.9527, 0.3744], ["B", 0.3154, 0.0192, 0.2584], ["O", 0.7559, 0.9082, 0.4751], ["Ta", 0.7067, 0.3316, 0.5298], ["O", 0.6097, 0.586, 0.5182], ["O", 0.5979, 0.4113, 0.3801], ["O", 0.3033, 0.4824, 0.6834], ["B", 0.2973, 0.1646, 0.6185], ["O", 0.3744, 0.0991, 0.6168], ["O", 0.854, 0.2785, 0.5381], ["Ta", 0.7471, 0.846, 0.7631], ["O", 0.6758, 0.1555, 0.7876], ["Ta", 0.5587, 0.0426, 0.7353], ["O", 0.1686, 0.5563, 0.4617], ["O", 0.9969, 0.9097, 0.6613], ["O", 0.8932, 0.0095, 0.7327], ["O", 0.8833, 0.3098, 0.6344], ["O", 0.9478, 0.8035, 0.3316], ["O", 0.2582, 0.9621, 0.2146], ["O", 0.8554, 0.5378, 0.8102], ["O", 0.8633, 0.6011, 0.2825], ["B", 0.5292, 0.5147, 0.7621], ["Ta", 0.2051, 0.9395, 0.7954], ["B", 0.4852, 0.0969, 0.5973], ["O", 0.3939, 0.1619, 0.2655], ["O", 0.3835, 0.9919, 0.759], ["O", 0.5154, 0.9485, 0.6725], ["B", 0.8101, 0.2217, 0.8046], ["O", 0.2721, 0.7483, 0.3796], ["B", 0.7389, 0.5035, 0.7938], ["O", 0.4238, 0.4094, 0.3154], ["O", 0.1859, 0.7558, 0.8087], ["O", 0.8434, 0.7495, 0.7389], ["O", 0.6078, 0.4327, 0.6486], ["B", 0.3973, 0.5781, 0.6524], ["O", 0.3931, 0.4156, 0.7522], ["H", 0.0365, 0.0912, 0.3191], ["H", 0.1827, 0.1806, 0.344], ["H", 0.9498, 0.4678, 0.214], ["H", 0.2782, 0.0332, 0.1906], ["H", 0.1913, 0.5011, 0.8374], ["H", 0.902, 0.0351, 0.8947], ["H", 0.2776, 0.0915, 0.8712], ["H", 0.937, 0.2508, 0.8571]]}, "definitions": "The barrier for holes is the channel's valence edge less the insulator's, and that for electrons is the insulator's conduction edge less the channel's. By our own rule, the glass's valence edge passes over one filled level for every 20 anions, which in oxides usually puts it 0.2 to 0.7 eV under the highest, and with nitrogen can put it further. Its conduction edge passes over up to as many empty levels that are spread over fewer than ten atoms.", "run_times": ["r²SCAN and HSE06 on the channel in our DFT code, 2 runs (3 to 12 atoms): 22 to 28 s each on 16 vCPUs (AMD EPYC, Intel Xeon).", "melt, quench and vibrations of the glass with PET-MAD, 6 runs (108 atoms): 2,777 to 2,928 s each on 4 vCPUs (AMD EPYC).", "r²SCAN relaxation of the glass in our DFT code, 6 runs (108 atoms): 196 to 463 s each on 16 vCPUs (AMD EPYC).", "levels of the glass in our DFT code, once with HSE06 and twice with dielectric-dependent PBE0, 6 runs (108 atoms): 207 to 938 s each on 16 vCPUs (AMD EPYC).", "melt and quench of the film with PET-MAD, 16 runs (132 atoms): 1,993 to 2,353 s each on 4 vCPUs (AMD EPYC).", "relaxation of the sheet on the film with PET-MAD and D3, 16 runs (168 atoms): 502 to 789 s each on 4 vCPUs (AMD EPYC).", "r²SCAN+rVV10 relaxation of the stack in our DFT code, 16 runs (168 atoms): 70 to 147 s each on 16 vCPUs (AMD EPYC, Intel Xeon)."]}